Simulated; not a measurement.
{"formula": "SiO2", "space_group": "P3_221", "property": "point defect", "of": {"defect": "Cd on Si's site"}, "method": {"name": "HSE06 supercell at one k-point, with the atoms relaxed from where r²SCAN left them after a search in PBEsol, and corrected for its size, with r²SCAN's changes of energy in a larger supercell of 162 atoms", "program": "VASP 6.6.1, with our DFT code for the band gap and the permittivities, and pydefect 0.10.1 for the correction", "known_error": "This sort of defect wasn't checked systematically, but donors' levels deeper than 0.1 eV were 0.3 eV from measured ones on average, and anion vacancies' 0.5 eV; it binds localised holes less deeply than our study in r²SCAN, by up to 2 eV in the widest gaps; those tests had no larger supercell and no relaxation in the hybrid. This method failed a later check on impurities of many sorts, though it would have passed without the cases in Ge. It missed 11 of 52 measured levels, and we allowed at most a fifth. With each missed one put at a band edge, it was off by 17% of the gap on average, and a guess of mid-gap by 24%. That leaves out 54 more, which it hadn't settled or hadn't been run for. Of the 33 in hosts other than Ge it missed 2, and was off by 9%, against that guess's 24%."}, "notes": ["Charges from +4 to −2 were calculated, in a supercell of 72 atoms whose images lie 9.8 Å apart. There, at one mean-value k-point, away from Γ, VASP relaxed 44 defect structures with PBEsol, and then, with r²SCAN, the best at each charge that the defect held. A relaxation stops, often at its first step in the second functional, once it is predicted to gain under 4 meV more in the first or 8 meV in the second, and that gain is counted. One that runs out of steps may have up to 50 meV left. The size correction (after Kumagai and Oba) uses a static permittivity of 4.4 to 4.6 by axis.", "The remaining notes are on the crystal's structure and ground state.", "The gap in r²SCAN is typically 20 to 30% too narrow, by our tests."], "caution": "Some of these results are doubtful; see the notes after them.", "values": {"host_band_gap_eV": 7.81, "stable_charges": null, "transition_levels": [{"charges": "+2/+1", "above_valence_band_eV": null, "below_conduction_band_eV": null}, {"charges": "+1/0", "above_valence_band_eV": null, "below_conduction_band_eV": null}, {"charges": "0/-1", "above_valence_band_eV": null, "below_conduction_band_eV": null}, {"charges": "-1/-2", "above_valence_band_eV": 3.27, "below_conduction_band_eV": 4.54}], "capture_of_a_carrier": {"charge_before": -1, "captures": "electron", "zero_phonon_line_eV": 4.54, "relaxation_energy_eV": 0.88, "mean_phonon_energy_meV": 100, "huang_rhys_factor": null, "classical_barrier_to_nonradiative_capture_eV": 3.8, "emission_peak_if_radiative_eV": 3.66, "emission_width_at_300_K_eV": 0.71}}, "structure": {"cell": {"a": 4.923, "c": 5.418}, "sites": [["Si", "3a", 0.4693, 0, "2/3"], ["O", "6c", 0.1448, 0.7315, 0.5483]], "relaxed_in": "r²SCAN", "starting_structure": "a measured one from the Crystallography Open Database"}, "ground_state": {"method": "r²SCAN", "program": "our DFT code", "energy_above_hull_meV_per_atom": 0, "magnetic_order": "none"}, "notes_on_the_results": {"notes": ["VASP then relaxed the perfect cell and eight of the defect's structures in HSE06, on the same lattice. The perfect cell's atoms moved by up to 0.02 Å, which gained 0.05 eV, and the defect's structures were given the same moves beforehand. The valence-band top is the perfect cell's highest level, moved by r²SCAN's step from its k-point to the true top. The gap of 7.81 eV is HSE06's by our DFT code on r²SCAN's structure, plus the 0.03 eV by which relaxing widened it at the cell's k-point.", "The study in r²SCAN has these doubts. At a charge of +3 the last hole lies on the host, is repelled by the defect, and is bound by less than the valence-band top moves from r²SCAN to HSE06, so that charge isn't counted. At a charge of 0 the second hole comes out 2.85 eV less deep than the first, but from plain r²SCAN, which tends to spread such carriers. So that charge may well lie lower, and its energy and levels aren't settled. By this method a hole also traps itself in the perfect crystal, by 0.68 eV, so no more than the rest of its depth binds it to the defect. Whether a charge more positive than 0 is stable isn't known, since that turns on an energy that this method can't give. The hybrid started only from its structures, so a level beside a charge of 0 isn't settled here either.", "A charge of +3 isn't counted, since in r²SCAN the last carrier at +3 lies on the host, and is repelled by the defect.", "With r²SCAN, VASP also relaxed the states that are stable or nearly so in a larger supercell, of 162 atoms whose images lie 13.8 Å apart, and corrected them likewise. That changed their energies by +0.37 eV at +3, +0.30 eV at +2, −0.24 eV at +1, −0.05 eV at 0, −0.14 eV at −1 and +0.03 eV at −2. HSE06 wasn't run in that cell, and its energies at those charges are given the same changes. A still larger cell might move a level by up to as much again, either way.", "As the Fermi level rises through the gap, the defect's charge seems to go from +3 to +2, then +1, then 0, then −1, then −2. (+3/+2) isn't settled, and came out 0.10 eV above the valence-band top and 7.71 eV below the conduction-band bottom. (+2/+1) isn't settled, and came out 1.59 eV above the valence-band top and 6.22 eV below the conduction-band bottom. (+1/0) isn't settled, and came out 1.85 eV above the valence-band top and 5.96 eV below the conduction-band bottom. (0/−1) isn't settled, and came out 2.13 eV above the valence-band top and 5.68 eV below the conduction-band bottom. (−1/−2) lies 3.27 eV above the valence-band top and 4.54 eV below the conduction-band bottom.", "Counting from the valence-band top, the study from r²SCAN's energies, in HSE06's gap of 7.78 eV on r²SCAN's structure, has (+3/+2) at 0.31 eV; (+2/0) at 1.45 eV; (0/−1) unsettled at 1.46 eV; (−1/−2) at 4.31 eV. That study's energy at a charge of −1 isn't plain r²SCAN's, whose self-interaction tends to spread a carrier. The trapped hole's energy is taken from its orbital, as calculated in the same structure without that carrier. Not all of that study's levels are settled.", "At a charge of −2, it has 4 O at 2.09 to 2.12 Å, where Si had 4 O at 1.61 Å, and lies 0.3 Å off the site, and 4 O atoms have moved 0.6 to 0.8 Å off their sites. At a charge of −1, with one unpaired electron and 91% of the atoms' spin on four O and one Cd, it has 4 O at 2.02 to 2.09 Å, where Si had 4 O at 1.61 Å, and lies 0.3 Å off the site, and 3 O atoms have moved 0.6 to 0.7 Å off their sites. At a charge of 0, with two unpaired electrons and 85% of the atoms' spin on two O, it has 4 O at 1.97 to 2.40 Å, where Si had 4 O at 1.61 Å, and lies 1.0 Å off the site, and 2 O atoms have moved 0.9 Å away from the defect's site. At a charge of +1, with one unpaired electron and 95% of the atoms' spin on two O, it has 4 O at 2.04 to 2.39 Å, where Si had 4 O at 1.61 Å (of which 2 O are now 3.35 Å away), and lies 1.9 Å off the site, and 4 O atoms have moved 0.7 to 0.9 Å off their sites, and two O have formed a bond of 1.32 Å. At a charge of +2, it has 4 O at 2.03 to 2.38 Å, where Si had 4 O at 1.61 Å (of which 2 O are now 3.04 to 3.08 Å away), and lies 2.1 Å off the site, and one O atom has moved 2.2 Å off its site, and two O have formed a bond of 1.37 Å.", "The defect's own relaxation in HSE06 gained 0.10 eV at +3, 0.08 eV at +2, 0.22 eV at +1, 0.15 eV at 0, 0.03 eV at −1 and 0.03 eV at −2. With self-interaction taken out, the study in r²SCAN traps a hole 4.31 eV from the valence-band top, at a charge of −1. Methods can differ by half an eV or more on such a carrier, even on one structure.", "At a charge of −1 the defect can capture an electron from the conduction-band bottom, which frees 4.54 eV. The atoms then move, by 2.7 amu^½ Å in mass-weighted distance, and give 0.88 eV to phonons, so the emission peaks at 3.66 eV. Of that relaxation, 0.42 eV is the correction for the cell's size, mostly for the ions' polarisation beyond it. The motion and its forces are only those within the cell. By the forces that set off that motion, the phonons' mean energy is 100 meV, and so the Huang–Rhys factor is 8.8. That makes the band 0.70 eV wide at half its height in the cold, and 0.71 eV at 300 K. The two states' parabolas cross 3.8 eV up, which is the classical barrier to capture without light. Any error in HSE06's gap passes into these energies. Stiff modes rule the phonons' mean energy, and far softer ones the atoms' motion, so that Huang–Rhys factor can't be trusted. In our one test, HSE06 put the emission of C in GaN 0.6 eV too low.", "At a charge of +4, +2 and 0 at least one starting structure didn't settle, or rearranged the whole cell, and is left out. That near the valence-band top, and at so high a charge, (+3/+2) may not lie in the gap at all, given the error of the correction for the cell's size.", "These further numbers aren't settled. A state at a charge of +4 isn't counted, since in the hybrid even the atoms far from the defect moved a long way. If it is counted, then by HSE06's own states, at +4, +3, +2, +1, 0, −1 and −2, (+4/+2) lies 0.88 eV above the valence-band top.", "No charge more negative than −2 was calculated, so any level at which this Cd takes electrons into its own s shell is missing. Each charge's spin was chosen at a k-point that splits degenerate levels, and in PBEsol unless another came close there, so a higher one may be the true one. At a charge of +2 it has moved so far that it is really an interstitial beside a vacancy. This Cd has no valence electron left to give once the defect's charge is −2, so at +2 the further holes are on the host's atoms. Only the nearest neighbours are listed, so longer bonds may be left out.", "HSE06 often makes so wide a gap too narrow, by a few tenths of an eV or, in the widest, by over 2 eV, so levels may lie further from one edge or both than is given, and one just inside the true gap may be missed.", "This defect has no settled list of stable charges in HSE06 or DD-RSH-CAM, so the functionals aren't compared on those, or on whether it has donor or acceptor levels. The one level that can be compared is (−1/−2): r²SCAN, HSE06 and DD-RSH-CAM put it 55%, 42% and 52% of the way up their gaps, and differ by 13% of the gap. Levels that aren't settled in r²SCAN, HSE06 or DD-RSH-CAM are left out of this comparison, and the functionals may differ more on those. These results aren't independent: each hybrid starts from r²SCAN's structures and spins and tries no other charge, and r²SCAN takes HSE06's band edges."]}, "run_times": {"this_property": ["Our DFT code, r²SCAN single point (9 atoms, 5×5×5 k-mesh): 3 s on 4 vCPUs (AMD EPYC).", "Our DFT code, HSE06 single point with band energies (9 atoms, 4×4×4 k-mesh, bands at 3 k-points): 11 s on 16 vCPUs (AMD EPYC).", "Our DFT code, r²SCAN single point with band energies (9 atoms, 180 k-points, bands at 4 k-points): 4 s on 4 vCPUs (AMD EPYC).", "Our DFT code, r²SCAN DFPT Γ-point phonons, permittivity and Born charges with their ground state (9 atoms, 5×5×5 k-mesh, further k-points of its own for the field's response): 11 s on 16 vCPUs (AMD EPYC).", "pydefect, finite-size charge corrections, 65 runs: 1 to 4 s each on 4 vCPUs, summing to 2.7 min.", "Its runs, timed or not, include those on the perfect crystal, and the semilocal search for the defect's structures."]}}